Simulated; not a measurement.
{"formula": "HoP5O14", "space_group": "C2/c", "property": "effective masses", "method": {"name": "r²SCAN without spin–orbit coupling or phonons, as the bare bands' conductivity masses, averaged over each edge's carriers at 300 K", "program": "Our DFT code and BoltzTraP2 26.3.1"}, "notes": ["A carrier's mass is the harmonic mean over directions.", "The distance to the next band is the least at one k-point, among the states within 0.1 eV of the edge.", "A density-of-states mass gives the effective density of states at 300 K, and can lie under the conductivity mass where a band isn't parabolic.", "Real 4f levels, which are left out, can lie within the gap, and then take the place of a band edge.", "Coordinates of k are in the reciprocal axes of the conventional cell.", "The remaining notes are on the crystal's structure and ground state.", "Ho is calculated as trivalent, with its 4f electrons held in the core, so their moment and levels are left out. Its PAW file is pslibrary's, regenerated with an added f projector that was set by agreement with VASP.", "The gap in r²SCAN is usually too narrow, but the 4f levels that are left out, above all Pr's and Tb's, can really lie inside a wide gap, and make the real one narrower still."], "caution": "Some of these results are doubtful; see the notes after them.", "values": {"electron_mass_mₑ": 0.55, "electron_masses_by_direction_mₑ": {"at 3° from c": 0.61, "across that direction": 0.53}, "electron_density_of_states_mass_mₑ": 0.55, "effective_density_of_conduction_states_at_300_K_per_cm3": 1e+19, "conduction_bottom_at": "Γ", "distance_to_the_next_conduction_band_eV": 0.61, "hole_mass_mₑ": 7.5, "hole_masses_by_direction_mₑ": {"normal to the ab plane": 4.0, "along a": 11, "along b": 17}, "hole_density_of_states_mass_mₑ": 5.3, "effective_density_of_valence_states_at_300_K_per_cm3": 3.1e+20, "valence_top_at": "zone-boundary point k = (1, 0, 0)", "distance_to_the_next_valence_band_eV": 0.0}, "structure": {"cell": {"a": 12.886, "b": 12.769, "c": 12.414, "beta": 91.38}, "sites": [["Ho", "4e", 0, 0.0198, 0.25], ["Ho", "4e", 0, 0.4686, 0.25], ["P", "8f", 0.0242, 0.3495, 0.5335], ["P", "8f", 0.1458, 0.0337, 0.9993], ["P", "8f", 0.149, 0.1686, 0.6031], ["P", "8f", 0.1766, 0.2482, 0.2601], ["P", "8f", 0.1824, 0.3638, 0.8908], ["O", "8f", 0.0245, 0.3994, 0.4268], ["O", "8f", 0.0601, 0.4038, 0.6332], ["O", "8f", 0.0771, 0.0652, 0.0877], ["O", "8f", 0.0861, 0.2402, 0.5223], ["O", "8f", 0.0897, 0.1285, 0.6931], ["O", "8f", 0.0916, 0.3023, 0.944], ["O", "8f", 0.112, 0.0378, 0.8857], ["O", "8f", 0.1147, 0.1547, 0.2845], ["O", "8f", 0.1276, 0.349, 0.2316], ["O", "8f", 0.1527, 0.4521, 0.8216], ["O", "8f", 0.1936, 0.0826, 0.5266], ["O", "8f", 0.2429, 0.2735, 0.8355], ["O", "8f", 0.2448, 0.2374, 0.6363], ["O", "8f", 0.2493, 0.3973, 0.9926]], "relaxed_in": "r²SCAN", "starting_structure": "a measured one from the Crystallography Open Database"}, "ground_state": {"method": "r²SCAN", "program": "our DFT code", "energy_above_hull_meV_per_atom": 0, "magnetic_order_without_4f_moments": "none"}, "notes_on_the_results": {"on_the_method": {"known_error": "We have no test on bands as narrow as its holes', whose masses depend strongly on the functional, and whose real carriers often hop as small polarons."}}, "run_times": {"this_property": ["Our DFT code, r²SCAN single point with band energies, 6 runs (80 atoms, 12 k-points): from 33 s (bands at 23 k-points) to 4.0 min (bands at 320 k-points) on 16 vCPUs, summing to 15 min.", "BoltzTraP2, band interpolation and Boltzmann transport (80 atoms, 16 bands, 434 irreducible k-points): 9 s on 4 vCPUs (AMD EPYC).", "Together these used 3.9 vCPU-hours."]}}